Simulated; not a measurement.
{"formula": "CsNiPaTe3", "space_group": "P2_1/m", "property": "magnetic ground state among collinear orders", "method": {"name": "r²SCAN+rVV10", "program": "dft", "known_error": "On compounds of Ce, Yb and the actinides in our tests, it told rightly whether a magnet has a net moment or is an antiferromagnet in 29 of 41, and gave moments to 30 of 43 that have no magnetic order. Its competing phases and elements may have used any of our builds. Put on one zero, their energies agreed within 0.13 meV per atom in nine of ten, but about one magnetic run in fifty ended in another state."}, "notes": ["The moments are spins alone, and a site's is that within a sphere whose radius is about 0.4 of its atom's shortest bond.", "The values with spin–orbit coupling rest on a further run, with no atom moved and the spins started along c. All the others leave it out.", "The polarisation is averaged over about 0.1 eV.", "Moments that are too large can reverse the polarisation's sign, as they do in iron.", "Few compounds of Pa have been made, so a missing competing phase is likelier than usual.", "In our tests, without rVV10, r²SCAN made most magnetic metals' net moments too large, a few by over half. A weak moment can be several times too large, and even a large one may not be real."], "caution": "Some of these results are doubtful; see the notes after them.", "values": {"magnetic_order": "ferrimagnetic", "kind_of_order_is_decided_in_this_method": false, "net_moment_μB_per_formula_unit": 0.08, "magnetisation_T": 0.005, "site_moments_μB": {"Ni": -0.19, "Pa": 0.27}, "spin_polarisation_at_fermi_level_percent": 66, "with_spin_orbit": {"sizes_of_spin_moments_μB": {"Ni": 0.09, "Pa": 0.18}, "net_spin_moment_μB_per_formula_unit": 0.11}, "without_it_on_the_same_k_points": {"sizes_of_spin_moments_μB": {"Ni": 0.16, "Pa": 0.29}, "net_spin_moment_μB_per_formula_unit": 0.14}, "list_of_orders": [{"order": "spins opposed in all of the Ni–Pa pairs at 2.94 Å, all of the Ni–Ni pairs at 3.68 Å, none of the Pa–Pa pairs at 4.66 Å and none of the Ni–Pa pairs at 8.22 Å", "energy_meV_per_magnetic_atom": -0.2}, {"order": "spins opposed in all of the Ni–Pa pairs at 2.94 Å, all of the Ni–Ni pairs at 3.68 Å, none of the Pa–Pa pairs at 4.66 Å and all of the Ni–Pa pairs at 8.22 Å", "energy_meV_per_magnetic_atom": 0.0}, {"order": "the ground state's order (spins opposed in all of the Ni–Pa pairs at 2.94 Å, none of the Ni–Ni pairs at 3.68 Å, none of the Pa–Pa pairs at 4.66 Å and all of the Ni–Pa pairs at 8.22 Å)", "energy_meV_per_magnetic_atom": 0}]}, "structure": {"cell": {"a": 10.223, "b": 4.161, "c": 10.674, "beta": 115.02}, "sites": [["Cs", "2e", 0.2362, 0.25, 0.2741], ["Ni", "2e", 0.113, 0.25, 0.6486], ["Pa", "2e", 0.7037, 0.25, 0.1656], ["Te", "2e", 0.1044, 0.25, 0.8809], ["Te", "2e", 0.5258, 0.25, 0.8436], ["Te", "2e", 0.8333, 0.25, 0.4679]], "relaxed_in": "r²SCAN+rVV10", "starting_structure": "a calculated one from the Alexandria database"}, "ground_state": {"method": "r²SCAN+rVV10", "program": "dft", "energy_above_hull_meV_per_atom": 47}, "notes_on_the_results": {"notes": ["Another order lies about as low in the rougher runs, and the net moment is small, so the kind of order isn't decided.", "By their coarse meshes of k-points, the list's energies can be several meV off.", "Spins are opposed in all of the Ni–Pa pairs at 2.94 Å and in none of the Ni–Ni pairs at 3.68 Å. DFT often gives a metal weak moments that the real one lacks, so this one's may not be real.", "This is the lowest state found from 26 collinear starts. The list's distances and energies, per Ni or Pa atom, are from rougher runs with fewer k-points, on the structure relaxed from parallel spins. With the two compared states relaxed and with the full k-points, the lowest of them no longer lies lower. Some spins of a parallel start turned over by themselves, so there is no relaxed parallel state to compare with. The list leaves out further states, from +0.1 up.", "It isn't a half-metal: the minority spin has a gap of 0.12 eV, but the Fermi level lies 0.09 eV below it. DFT can miss strong correlation in the 5f bands of protactinium, so the real states at the Fermi level may be quite different.", "Spin–orbit coupling takes the ground state's density of states at the Fermi level from 0.34 to 0.51 per eV per atom. So large a change may come from a sharp peak, and is then unreliable."]}}